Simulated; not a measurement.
{"property": "how strain changes a point defect's energies", "host": "zinc-blende CdTe", "formula": "CdTe", "defect": "Re on a site of Cd", "symbol": "Re_Cd", "method": "Plane-wave PAW DFT, in a supercell of 256 sites with one k-point away from Γ, Gaussian smearing of 0.01 eV and no symmetry, at 0 K and without vibrations, dispersion or spin–orbit coupling. Each charge starts from its own lowest site, structure and spin, which a search of many sites, rebonded shapes and random moves had found in r²SCAN and HSE06, without strain. Other low shapes or spins were tried again here, and any that came lower was taken. HSE06 relaxed the atoms to 0.005 eV/Å without strain, and to 0.01 at each strain of the series. DD-r²SCAN and r²SCAN each moved the atoms again, without strain. Each method has its own lattice and elastic constants, and its cutoff's middle is 390 eV in HSE06, 450 eV in DD-r²SCAN and 450 eV in r²SCAN. DD-r²SCAN is a dielectric-dependent global hybrid on r²SCAN, whose 13.3% of exact exchange is the inverse of r²SCAN's optical permittivity. Each relaxed cell was searched for lower electronic states, with an open shell's net spin held. A strained one starts from the unstrained structure and magnetic order, so another form may come lower under strain. Dipoles come from the stress less the perfect supercell's, averaged over the defect's own symmetry. Charged formation energies have Kumagai and Oba's correction, with r²SCAN's static permittivity and its slope in the strain. Their dipoles take the band edge's own slope, in place of the program's estimated offset.", "known_error": "Against measurements, and as a share of their mean size, HSE06 missed the volumes of 12 dopants in Si, Ge, GaAs and diamond by 20% on average, the pressure shifts of 16 levels in Si, Ge, GaAs and InP by 19%, and the traceless dipoles of 6 defects in Si and diamond by 26%, with every clear sign right. Most of those levels' shifts are largely the band's own. No other host was checked, and so no oxide or nitride.", "definitions": "Strain and stress are positive in tension. The conventional cell's a lies along x and its b in the plane of x and y, and tensors are listed as xx, yy, zz, yz, xz and xy. The elastic dipole is minus the formation energy's slope in the strain, with the atoms' chemical potentials fixed. The relaxation volume is that energy's slope in the pressure, where 1 Å³ is 6.24 meV/GPa. It's the crystal's change of volume at a fixed number of sites. An atom's listed neighbours are only its nearest, and may leave out bonds that are over about a tenth longer. A charged defect's values depend on where its electrons go, and have the Fermi level tied to the valence band's top unless they name the conduction band. Where a strain splits either edge, dipoles and slopes take its mean, while the series takes the highest valence state and the lowest conduction one. Under biaxial strain the crystal is a film on the named plane with a free face, and under uniaxial stress a bar along the named direction with free sides, both by linear elasticity. Slopes are for the printed orientation under each equivalent plane or direction. The series takes at each sign the one that lowers the energy most, as if the defect could turn. Each charge is oriented and turned by itself, so the difference of two charges' printed slopes needn't be a level's.", "notes": ["At the charge +2: Another spin lay close in the search, so the spin is uncertain.", "At the charge +1: Another spin lay close in the search, so the spin is uncertain."], "host_crystal": {"space_group": "F-43m", "a_b_c_Å": {"HSE06": [6.564, 6.564, 6.564], "DD-r²SCAN": [6.542, 6.542, 6.542], "r²SCAN": [6.557, 6.557, 6.557]}, "volume_per_atom_Å3": {"HSE06": 35.35, "DD-r²SCAN": 34.99, "r²SCAN": 35.25}, "bulk_modulus_GPa": {"HSE06": 40, "DD-r²SCAN": 42, "r²SCAN": 40}, "elastic_constants_in_HSE06_GPa": {"C11": 52, "C12": 33, "C44": 20}, "band_gap_eV": {"HSE06": 1.5, "DD-r²SCAN": 1.83, "r²SCAN": 1.17}, "gap_under_pressure_meV_per_GPa": {"HSE06": 86.0, "DD-r²SCAN": 83.7, "r²SCAN": 79.7}, "dipole_to_add_per_unit_charge_for_the_conduction_band_in_HSE06_eV": [3.4, 3.4, 3.4, 0.0, 0.0, 0.0]}, "states": [{"charge": 2, "net_spin_μB": 1, "structure_in_HSE06": {"point_group_within_0.04_Å": "-42m", "in_words": "One Re has 4 Te at 2.58 Å, and lies on a site of Cd, which in the perfect crystal has 4 neighbours at a mean 2.84 Å. The largest moments, in μB, are 0.75 on Re.", "nearest_atoms_Å": ["Re 0.00 0.00 0.00", "Te -1.49 -1.49 -1.49", "Te 1.49 1.49 -1.49", "Te 1.49 -1.49 1.49", "Te -1.49 1.49 1.49"]}, "Bader_charges_and_volumes_in_HSE06": "Re +0.45 e and 25.1 Å³; the perfect host's Cd +0.63 e and 24.9 Å³; the perfect host's Te -0.63 e and 45.7 Å³", "elastic_dipole_eV": {"HSE06": [0.2, 0.7, 0.7, 0.0, 0.0, 0.0], "DD-r²SCAN": [0.1, 0.5, 0.5, 0.0, 0.0, 0.0], "r²SCAN": [-0.2, 0.3, 0.3, 0.0, 0.0, 0.0]}, "relaxation_volume_Å3": {"HSE06": 2.1, "DD-r²SCAN": 1.5, "r²SCAN": 0.5}, "relaxation_volume_with_the_Fermi_level_at_the_conduction_band_Å3": {"HSE06": 29.7, "DD-r²SCAN": 28.3, "r²SCAN": 26.0}, "slopes_of_the_formation_energy": {"meV_per_%_of_biaxial_strain": {"(0 0 1), (0 1 0)": {"HSE06": 0, "DD-r²SCAN": 1, "r²SCAN": 3}, "(1 0 0)": {"HSE06": -11, "DD-r²SCAN": -9, "r²SCAN": -8}}, "meV_per_%_of_strain_under_uniaxial_stress": {"[1 1 0], [1 -1 0], [1 0 -1], [1 0 1]": {"HSE06": 0, "DD-r²SCAN": 0, "r²SCAN": 1}, "[0 1 1], [0 1 -1]": {"HSE06": -5, "DD-r²SCAN": -5, "r²SCAN": -4}}}}, {"charge": 1, "net_spin_μB": 0, "structure_in_HSE06": {"point_group_within_0.04_Å": "-43m", "in_words": "One Re has 4 Te at 2.60 Å, and lies on a site of Cd, which in the perfect crystal has 4 neighbours at a mean 2.84 Å.", "nearest_atoms_Å": ["Re 0.00 0.00 0.00", "Te -1.50 -1.50 -1.50", "Te 1.50 1.50 -1.50", "Te -1.50 1.50 1.50", "Te 1.50 -1.50 1.50"]}, "Bader_charges_and_volumes_in_HSE06": "Re +0.40 e and 25.6 Å³", "elastic_dipole_eV": {"HSE06": [-2.7, -2.7, -2.7, 0.0, 0.0, 0.0], "DD-r²SCAN": [-2.8, -2.8, -2.8, 0.0, 0.0, 0.0], "r²SCAN": [-2.8, -2.8, -2.8, 0.0, 0.0, 0.0]}, "relaxation_volume_Å3": {"HSE06": -10.9, "DD-r²SCAN": -10.7, "r²SCAN": -11.0}, "relaxation_volume_with_the_Fermi_level_at_the_conduction_band_Å3": {"HSE06": 2.8, "DD-r²SCAN": 2.7, "r²SCAN": 1.8}, "slopes_of_the_formation_energy": {"meV_per_%_of_biaxial_strain": {"(0 0 1), (0 1 0), (1 0 0)": {"HSE06": 19, "DD-r²SCAN": 18, "r²SCAN": 18}}, "meV_per_%_of_strain_under_uniaxial_stress": {"[1 1 0], [1 -1 0], [1 0 -1], [0 1 1], [0 1 -1], [1 0 1]": {"HSE06": 9, "DD-r²SCAN": 9, "r²SCAN": 9}}}}, {"charge": 0, "net_spin_μB": 5, "structure_in_HSE06": {"point_group_within_0.04_Å": "-43m", "in_words": "One Re has 4 Te at 2.77 Å, and lies on a site of Cd, which in the perfect crystal has 4 neighbours at a mean 2.84 Å. The largest moments, in μB, are 3.92 on Re, 0.14 on Te, 0.14 on Te and 0.14 on Te.", "nearest_atoms_Å": ["Re 0.00 0.00 0.00", "Te -1.60 -1.60 -1.60", "Te 1.60 1.60 -1.60", "Te 1.60 -1.60 1.60", "Te -1.60 1.60 1.60"]}, "Bader_charges_and_volumes_in_HSE06": "Re +0.52 e and 29.9 Å³", "elastic_dipole_eV": {"HSE06": [-1.3, -1.3, -1.3, 0.0, 0.0, 0.0], "DD-r²SCAN": [-1.2, -1.2, -1.2, 0.0, 0.0, 0.0], "r²SCAN": [-1.5, -1.5, -1.5, 0.0, 0.0, 0.0]}, "relaxation_volume_Å3": {"HSE06": -5.1, "DD-r²SCAN": -4.8, "r²SCAN": -5.9}, "slopes_of_the_formation_energy": {"meV_per_%_of_biaxial_strain": {"(0 0 1), (0 1 0), (1 0 0)": {"HSE06": 9, "DD-r²SCAN": 8, "r²SCAN": 10}}, "meV_per_%_of_strain_under_uniaxial_stress": {"[1 1 0], [1 -1 0], [1 0 -1], [0 1 1], [0 1 -1], [1 0 1]": {"HSE06": 4, "DD-r²SCAN": 4, "r²SCAN": 5}}}}], "levels": [{"transition": "(+2/+1)", "above_the_valence_band_eV": {"HSE06": 0.3, "DD-r²SCAN": 0.41, "r²SCAN": 0.17}, "growth_of_its_distance_from_the_valence_band_meV_per_GPa": {"HSE06": -81, "DD-r²SCAN": -76, "r²SCAN": -71}, "growth_of_its_distance_from_the_conduction_band_meV_per_GPa": {"HSE06": 167, "DD-r²SCAN": 160, "r²SCAN": 151}}, {"transition": "(+1/0)", "above_the_valence_band_eV": {"HSE06": 0.74, "DD-r²SCAN": 0.76, "r²SCAN": 0.77}, "growth_of_its_distance_from_the_valence_band_meV_per_GPa": {"HSE06": 37, "DD-r²SCAN": 37, "r²SCAN": 31}, "growth_of_its_distance_from_the_conduction_band_meV_per_GPa": {"HSE06": 49, "DD-r²SCAN": 47, "r²SCAN": 48}}], "agreement_of_the_methods": "Each of the defect's volumes and slopes has 3 methods. Of the 13 that aren't close to zero, they agree on every sign, and their range is a median 12% of the largest size. They agree on the order of the charges' volumes.", "series_in_HSE06": {"hydrostatic_pressure": {"volume_change_%": [-1.5, 0.0, 1.5], "pressure_GPa": [0.61, 0.0, -0.57], "band_gap_eV": [1.552, 1.501, 1.45], "charge_+2": {"change_in_formation_energy_meV": [7, 0, -11], "the_same_at_the_conduction_band_meV": [110, 0, -112], "mean_distance_from_Re_to_its_4_nearest_Te_Å": [2.575, 2.58, 2.585]}, "charge_+1": {"change_in_formation_energy_meV": [-41, 0, 40], "the_same_at_the_conduction_band_meV": [10, 0, -11], "mean_distance_from_Re_to_its_4_nearest_Te_Å": [2.596, 2.602, 2.608]}, "charge_0": {"change_in_formation_energy_meV": [-19, 0, 19], "mean_distance_from_Re_to_its_4_nearest_Te_Å": [2.758, 2.77, 2.784]}, "(+2/+1)_above_the_valence_band_eV": [0.251, 0.299, 0.349], "(+1/0)_above_the_valence_band_eV": [0.761, 0.739, 0.718]}, "biaxial_strain_on_(0 0 1)_unless_another_is_named": {"strain_%": [-2.0, -1.0, 0.0, 1.0, 2.0], "stress_GPa": [-0.88, -0.43, 0.0, 0.41, 0.79], "volume_change_per_unit_strain": 0.7, "band_gap_eV": [1.487, 1.497, 1.501, 1.427, 1.356], "rise_of_the_valence_top_beyond_its_mean_slope_meV": [56, 27, 0, 48, 92], "what_spin–orbit_coupling_would_add_to_that_rise_meV": [2, 1, 0, -23, -43], "charge_+2": {"plane": ["(0 0 1)", "(0 0 1)", null, "(1 0 0)", "(1 0 0)"], "change_in_formation_energy_meV": [102, 51, 0, 83, 154], "the_same_at_the_conduction_band_meV": [74, 44, 0, -64, -135], "mean_distance_from_Re_to_its_4_nearest_Te_Å": [2.574, 2.577, 2.58, 2.582, 2.583]}, "charge_+1": {"change_in_formation_energy_meV": [18, 8, 0, 67, 130], "the_same_at_the_conduction_band_meV": [4, 4, 0, -6, -14], "mean_distance_from_Re_to_its_4_nearest_Te_Å": [2.596, 2.599, 2.602, 2.605, 2.608]}, "charge_0": {"change_in_formation_energy_meV": [-21, -10, 0, 8, 16], "mean_distance_from_Re_to_its_4_nearest_Te_Å": [2.759, 2.764, 2.77, 2.775, 2.781]}, "(+2/+1)_above_the_valence_band_eV": [0.215, 0.255, 0.299, 0.283, 0.275], "(+1/0)_above_the_valence_band_eV": [0.701, 0.722, 0.739, 0.68, 0.624]}, "uniaxial_stress_along_[1 1 0]_unless_another_is_named": {"strain_%": [-1.0, 0.0, 1.0], "stress_GPa": [-0.42, 0.0, 0.41], "volume_change_per_unit_strain": 0.35, "band_gap_eV": [1.472, 1.501, 1.464], "rise_of_the_valence_top_beyond_its_mean_slope_meV": [40, 0, 24], "what_spin–orbit_coupling_would_add_to_that_rise_meV": [-18, 0, -5], "charge_+2": {"direction": ["[1 1 0]", null, "[0 1 1]"], "change_in_formation_energy_meV": [78, 0, 41], "the_same_at_the_conduction_band_meV": [21, 0, -33], "mean_distance_from_Re_to_its_4_nearest_Te_Å": [2.579, 2.58, 2.581]}, "charge_+1": {"change_in_formation_energy_meV": [30, 0, 33], "the_same_at_the_conduction_band_meV": [2, 0, -3], "mean_distance_from_Re_to_its_4_nearest_Te_Å": [2.6, 2.602, 2.603]}, "charge_0": {"change_in_formation_energy_meV": [-5, 0, 4], "mean_distance_from_Re_to_its_4_nearest_Te_Å": [2.767, 2.77, 2.772]}, "(+2/+1)_above_the_valence_band_eV": [0.251, 0.299, 0.291], "(+1/0)_above_the_valence_band_eV": [0.704, 0.739, 0.71]}}, "run_times": ["r²SCAN relaxation and search for lower states of the perfect supercell, in the DFT code (256 atoms): 874 s on 32 vCPUs (Intel Xeon).", "r²SCAN relaxation, in the DFT code, 4 runs (256 atoms): 428 to 1,796 s each on 32 vCPUs (AMD EPYC 9755).", "HSE06 relaxation and search for lower states of the perfect supercell, in the DFT code (256 atoms): 171 s on one H100.", "HSE06 relaxation, in the DFT code, 4 runs (256 atoms): 51 to 189 s each on one H100.", "HSE06 relaxation and search for lower states, in the DFT code (256 atoms): 19,224 s on 32 vCPUs (AMD EPYC).", "HSE06 relaxations and searches for lower states under strain of the perfect supercell, in the DFT code, 5 runs (256 atoms): 313 to 651 s each on one H100.", "HSE06 relaxations and searches for lower states under strain, in the DFT code, 3 runs (256 atoms): 1,246 to 6,756 s each on one H100.", "HSE06 relaxation and search for lower states, in the DFT code, 2 runs (256 atoms): 167 to 1,133 s each on one H100.", "DD-r²SCAN relaxation and search for lower states of the perfect supercell, in the DFT code (256 atoms): 246 s on one H100.", "DD-r²SCAN relaxation and search for lower states, in the DFT code, 3 runs (256 atoms): 257 to 1,305 s each on one H100.", "r²SCAN relaxation and search for lower states, in the DFT code, 3 runs (256 atoms): 1,853 to 5,212 s each on 32 vCPUs (AMD EPYC 9755)."]}